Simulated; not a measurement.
{"formula": "NiPSe3", "space_group": "R-3", "property": "relaxed structure and formation energy", "method": {"name": "r²SCAN+rVV10", "program": "dft", "known_error": "On layered crystals in our tests, it missed measured formation enthalpies by 0.08 eV per atom and volumes by 1.9% on average. Its competing phases and elements may have used any of our builds. Put on one zero, their energies agreed within 0.13 meV per atom in nine of ten, but about one magnetic run in fifty ended in another state."}, "notes": ["A learned potential took the relaxation's first steps, and DFT finished it. No distortion of lower symmetry was looked for, except any that an order of spins or orbitals brings, so the crystal may be unstable against one.", "The hull is built from a list of measured and predicted phases of these elements, in the same method. Most of those were relaxed by a learned potential and then loosely by DFT, which in a few left the potential's cell as it was.", "In our tests the cohesive energies of 22 transition metals missed by 0.4 eV per atom on average, and a compound carries its elements' errors in proportion.", "Its gap is called direct or indirect in the zone of the magnetic cell, which is twice as large as the crystal's primitive cell and folds its bands.", "Without a U, the gap in r²SCAN+rVV10 of a compound with moments on an open d shell can be several times too narrow.", "r²SCAN+rVV10 can choose the wrong magnetic order, or give one to a crystal that really has none."], "caution": "Some of these results are doubtful; see the notes after them.", "structure": {"cell": {"a": 6.137, "c": 19.688}, "sites": [["Ni", "6c", 0, 0, 0.1666], ["P", "6c", 0, 0, 0.4443], ["Se", "18f", 0.0002, 0.3502, 0.4194]], "relaxed_in": "r²SCAN+rVV10", "before_relaxation": {"source": "a calculated one from the Alexandria database", "space_group": "R-3", "cell": {"a": 6.176, "c": 20.995}, "sites": [["Ni", "6c", 0, 0, 0.1666], ["P", "6c", 0, 0, 0.4468], ["Se", "18f", 0.0003, 0.3578, 0.4264]]}}, "values": {"formation_energy_eV_per_atom": -0.282, "energy_above_hull_meV_per_atom": 0, "cohesive_energy_eV_per_atom": 3.59, "band_gap_eV": 1.24, "gap_is_direct": false, "least_direct_gap_eV": 1.35, "density_g_per_cm3": 5.07, "volume_Å3_per_atom": 21.41, "magnetic_order": "antiferromagnetic", "kind_of_order_is_decided_in_this_method": true, "net_moment_μB_per_formula_unit": 0.0, "dimensions_of_bonding": 2, "is_polar": false, "nearest_neighbours_Å": {"P–P": 2.19, "P–Se": 2.2, "Ni–Se": 2.55}, "neighbours": {"Ni": "6 Se at 2.55 Å [NiSe₆ octahedron, angles 85 to 97°]", "P": "1 P at 2.19 Å and 3 Se at 2.20 Å", "Se": "1 P at 2.20 Å and 2 Ni at 2.55 Å"}, "shortest_distances_of_other_pairs_Å": {"Ni–Ni": 3.54}, "lowest_mixture_of_other_formulas": [{"formula": "NiSe2", "space_group": "Pa-3", "share_of_atoms": 0.54, "formation_energy_eV_per_atom": -0.346, "structure_is_from": "the Materials Project"}, {"formula": "P2Se3", "space_group": "P2_1/c", "share_of_atoms": 0.4, "formation_energy_eV_per_atom": -0.069, "structure_is_by_analogy": true}, {"formula": "NiP2", "space_group": "Pnnm", "share_of_atoms": 0.06, "formation_energy_eV_per_atom": -0.453, "structure_is_by_analogy": true}], "energy_above_that_mixture_meV_per_atom": -40}, "measured": ["Measured on NiPSe3 (C2/m): optical gap 1.2 eV."], "notes_on_the_results": {"notes": ["Through its 6 Se, Ni shares edges with 3 Ni, and corners with 6 P. Through its 3 Se, P shares corners with 6 Ni.", "The strongest bonds, judged by their lengths, form layers, and the shortest contact between those is Se–Se at 3.93 Å.", "The formation energy is relative to ferromagnetic fcc Ni, black P (measured enthalpies usually start from red P or else from white P, which lies higher) and trigonal Se.", "Another structure of this formula, one from the Materials Project in space group C2/m, is level with the crystal, and has nearly the same volume.", "The relaxed crystal is itself among the listed phases, one built by analogy with a form of MnPSe₃.", "In its magnetic order, a distortion strains the crystal by up to 0.2%, which is averaged out in the structure that is given."]}, "run_times": {"relaxation_and_ground_state": ["The learned potential PET-OMat, first guess at the structure, which DFT may not use (10 atoms): 9 s on 4 vCPUs (AMD EPYC).", "r²SCAN+rVV10 single point, 5 runs (10 atoms): from 7 s (98 k-points, light settings) to 16 s (108 k-points, spin-polarised, light settings) on 4 vCPUs (AMD EPYC), summing to 60 s.", "r²SCAN+rVV10 single point, 8 runs (spin-polarised): from 6 s (10 atoms, 128 k-points, light settings) to 17 s (20 atoms, 64 k-points, light settings) on 16 vCPUs (AMD EPYC), summing to 88 s.", "r²SCAN+rVV10 relaxation, 4 runs (spin-polarised): from 11 s (10 atoms, 196 k-points, 2 steps) to 25 s (20 atoms, 90 k-points, 2 steps) on 16 vCPUs (AMD EPYC), summing to 72 s.", "r²SCAN+rVV10 single point with band energies, 3 runs (20 atoms, 90 k-points, spin-polarised): from 43 s (bands at 45 k-points) to 65 s (bands at 108 k-points) on 16 vCPUs (AMD EPYC), summing to 2.6 min.", "Together these used 89 vCPU-minutes."]}}